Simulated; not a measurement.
{"formula": "Zr6Sn2Si", "space_group": "P-62m", "property": "optical response and colour of a metal", "method": {"name": "r²SCAN", "program": "dft", "known_error": "In our tests on 21 metals, its reflectance near 633 nm missed the measured one by 4 percentage points in the median, but by 19 to 28 in copper, TiN and AuAl₂, and in an earlier test by 38 in VN."}, "notes": ["The spectrum is that of independent particles, without local fields or spin–orbit coupling. The free electrons' damping isn't calculated, but taken as 0.1 eV. The transitions between bands are smeared by 0.1 eV, and their lifetimes, which would smooth peaks and dips, are left out.", "A reflectance is a flat surface's at normal incidence, and the colour is that of its mirror reflection in daylight. They and ε are means over polarisations. The film is free-standing and has that mean ε, and the sunlight is AM1.5G. The sphere is far smaller than the wavelength, and a value for a range is a mean over photon energy. The dip is the lowest clear local minimum from 390 to 750 nm, and its place is only rough.", "The lowest plasmon is taken as the first energy at which ε₁ rises through zero with an ε₂ under 2, or under 5 if that zero is sharp. The strongest peak of energy loss can lie far higher. Over 8 eV ε₁ often grazes zero, so the plasmon can be many eV wide, and another zero could have counted. Its energy hasn't been tested against measurement."], "values": {"unscreened_plasma_energy_of_free_electrons_eV": 2.66, "least_unscreened_plasma_energy_over_polarisations_eV": 1.63, "polarisation_of_plasmon_and_onset": "along c", "lowest_plasmon_eV": 16.36, "interband_onset_eV": null, "reflectance_percent": {"450 nm": 41, "550 nm": 44, "633 nm": 58, "650 nm": 59}, "permittivity_at_633_nm": {"ε1": -4.7, "ε2": 19}, "dip_in_reflectance": {"wavelength_nm": 520, "reflectance_percent": 38}, "interband_ε2": {"0.5 eV": 37, "0.75 eV": 31, "1 eV": 33, "1.25 eV": 33, "1.5 eV": 30, "2 eV": 17, "3 eV": 17, "5 eV": 8.5}, "plasmonic_quality_−ε1/ε2_at_633_nm": 0.25, "colour_CIELAB": {"L*": 74, "a*": 11, "b*": 5, "C*": 13}, "sunlight_absorbed_by_an_opaque_piece_percent": 46, "daylight_through_a_10_nm_film_percent": 35, "width_of_hyperbolic_range_eV": 0.0, "absorption_of_a_small_sphere_in_water_um2_per_um3": {"400 to 700 nm": 15, "700 to 1350 nm": 4.1}, "mean_interband_ε2_from_800_to_2500_nm": 32}, "structure": {"cell": {"a": 7.677, "c": 3.865}, "sites": [["Zr", "3f", 0.2441, 0, 0], ["Zr", "3g", 0.6079, 0, 0.5], ["Sn", "2c", "1/3", "2/3", 0], ["Si", "1b", 0, 0, 0.5]], "relaxed_in": "r²SCAN", "starting_structure": "a guess, made by putting other elements into another crystal's structure, and relaxing or resizing it with learned potentials"}, "ground_state": {"method": "r²SCAN", "program": "dft", "energy_above_hull_meV_per_atom": 0, "magnetic_order": "none"}, "notes_on_the_results": {"notes": ["The free electrons' plasma energy is 2.66 eV (1.6 across c and 4.0 along c). The plasmon is given for light polarised along c, where the crystal conducts best. That polarisation's ε₁ first rises through zero at 0.74 eV, but with an ε₂ of 17 that is too damped to count as a plasmon. The lowest zero that is sharp, or has little loss, is the plasmon at 16.36 eV.", "Up to 8 eV, the mean ε₂ of the transitions between bands has local peaks of 17 at 3.0 eV and 9.0 at 6.6 eV. For light polarised along c, the ε₂ of the transitions between bands is already over 1 at 0.3 eV, the lowest energy that is looked at, so no onset is given. A clear window, in which it stays under 1 just above the plasmon, is looked for only where the plasmon lies under 5 eV.", "At 633 nm, depending on the polarisation, it reflects 59% across c and 55% along c, a contrast of 4 points.", "Between 0.5 and 5 eV, a small sphere of it in water absorbs with its most prominent peak at 2.27 eV, where its cross-section for each volume is 20 μm² per μm³ and ε is −0.83 + 10i for the polarisation that absorbs most. By 5 eV that cross-section has risen further, to 53. The sphere's plasmon needs ε₁ near −3.5 and a small ε₂.", "From 3.49 eV to 4.24 eV, ε₁ is negative for one polarisation and positive for another, and that is the widest of several such stretches. But to count as hyperbolic it has to be larger in size than ε₂ in both, and no such range is 0.05 eV wide. Within that stretch it comes nearest at 3.89 eV, where ε is −2.2 + 12i across c and 2.3 + 13i along c."]}, "run_times": {"this_property": ["r²SCAN single point with independent-particle optics (9 atoms, 396 k-points, 87 empty bands): 39 min on 4 vCPUs (AMD EPYC)."]}}